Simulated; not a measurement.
{"formula": "TiNbSnC", "space_group": "P6_3mc", "property": "Mössbauer parameters", "of": {"nucleus": "119Sn"}, "method": {"name": "r²SCAN", "program": "dft", "known_error": "In our tests its isomer shifts missed 27 measured ones by 0.12 mm/s on average, and its splittings were typically a quarter off, and too large for tin(II)."}, "notes": ["The parameters are for atoms at rest. Velocities are for the γ ray of 23.87 keV. The splitting has the sign of eQVzz, for the excited level's tabulated quadrupole moment Q of −132 mb (Stone, IAEA, INDC(NDS)-0833, 2021).", "The isomer shift is against CaSnO₃ or SnO₂, from the density at the nucleus by a straight line that is fitted to the measured shifts of 27 sites. How well it ranks similar crystals hasn't been tested.", "Spin–orbit coupling is left out, which can move the gradients at and beside Sn. In our tests it moved some heavy elements' by next to nothing, and Bi's in Bi₂Se₃ by over half."], "structure": {"cell": {"a": 3.179, "c": 13.956}, "sites": [["Ti", "2b", "1/3", "2/3", 0], ["Nb", "2b", "1/3", "2/3", 0.3332], ["Sn", "2b", "1/3", "2/3", 0.6651], ["C", "2a", 0, 0, 0.4221]], "relaxed_in": "r²SCAN", "starting_structure": "a calculated one from the Open Quantum Materials Database"}, "values": {"sites": {"Sn": {"isomer_shift_mm_per_s": 1.99, "quadrupole_splitting_mm_per_s": 2.31, "Vzz_1e21_V_per_m2": -27.8, "asymmetry": 0, "Vzz_axis": "along c"}}}, "ground_state": {"method": "r²SCAN", "program": "dft", "energy_above_hull_meV_per_atom": 0, "magnetic_order": "none"}, "notes_on_the_results": {"notes": ["By Löwdin's projections, Sn's valence shell holds 1.40 s and 2.85 p electrons, of which the p orbital along the axis of Vzz holds 1.20 electrons, and the two across it 0.82 each on average. These counts move charge from anions to cations, so they compare only between sites with like neighbours, and to about 0.03 electron. In our tests such counts followed large changes of a gradient, but not always those of about 10%. In a few test crystals an s electron was worth about +3.6 mm/s of shift, and a p electron −0.4."]}, "run_times": {"this_property": ["r²SCAN single point with electric field gradients (8 atoms, 4,056 k-points): 20 s on 16 vCPUs (AMD EPYC).", "r²SCAN single point with electric field gradients (8 atoms, 2,000 k-points): 34 s on 4 vCPUs (AMD EPYC).", "r²SCAN single point (8 atoms, 1,024 k-points): 32 s on 4 vCPUs (AMD EPYC).", "Together these used 9.7 vCPU-minutes."]}}